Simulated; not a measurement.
{"material": "MoBe2", "space_group": "P6_3/mmc (194)", "method": "Plane-wave PAW DFT in our DFT code, on a perfect, fully ordered crystal, which may really be disordered, or stable only at another pressure or temperature. The main method, r²SCAN, relaxed it at 0 K within its space group, and searched its primitive cell for a lower electronic or magnetic state. Its Fermi surface is in r²SCAN, PBEsol, LAK (the meta-GGA of Lebeda, Aschebrock and Kümmel), HSE06 and r²SCAN with spin–orbit coupling, all from that structure and any moments, with no further search. Spin–orbit coupling is left out unless it's named. The interpolated bands were cut into sheets at a row of energies, for a thermal mean at 295 K, and Chambers's formula was summed over the electrons' semiclassical orbits on them, without magnetic breakdown. Except in any section on phonons, the scattering isn't calculated. Every state is assumed to have either the same mean free path λ or the same relaxation time, whose size then cancels from the weak-field Hall coefficient. In r²SCAN, PBEsol, LAK, HSE06 and r²SCAN with spin–orbit coupling the sheets are the program's coarser ones, since the run with the usual ones failed. The Hall tensors for assumed scattering in r²SCAN, PBEsol, LAK, HSE06 and r²SCAN with spin–orbit coupling, at 295 K, and any bands' parts of them, come instead from further runs, in which our own code summed the weak-field limit of Chambers's formula over the sheets' triangles, with no orbits. Those sheets were cut at the usual accuracy.", "definitions": "The Hall tensor R is that of E = (R B) × J, and is negative for electrons. Its mean is a third of its trace. The Hall density is 1/|eR|, from that mean, and counts the carriers only for a single round pocket. ρλ is the resistivity times an equal path, and its mean is that of the mean conductivity. The Hall mobility is the size of the mean R over the mean resistivity, so in an anisotropic metal it mixes directions. It's left out where the anisotropy is extreme, or puts it above the mobility for every choice of axes. The ballistic conductance is per area of the named plane. x lies along a, y in the plane of a and b, and z at right angles to both.", "tests": "Our tests, as shares of a Hall tensor's largest component (or of 0.5e-10 m³/C, if that is more), for assumed scattering: in the main method, finer meshes and sheets moved about 4,000 metals' tensors at 0 K by a median 0.3%, about one in 100 by over 10%, and the worst by 56%. Our own sum over the triangles stands in for the orbits where the usual sheets failed, where ρλ differs over tenfold between directions, or where the tensors at 0 and 295 K lie very far apart. In PBEsol, VASP with BoltzTraP2 repeated 131 cells of up to 8 atoms within a median 2.5% for equal paths and 5% for equal times, though a tenth were over about 20% off, and the worst 73%. The finer settings moved the mean transverse magnetoresistance at 100 T nm by a median 0.3% of itself and up to 20%, where it's over 0.001%. HSE06's k-mesh is twice as coarse as the others', and neither it nor the phonons' meshes were tested.", "lab_check": "Our Hall coefficients missed their lab check, which was fixed beforehand for equal paths. In 15 nonmagnetic compounds at room temperature, two of them silicides and none an aluminide, the main method's differed from the measured ones by a median 59%, with one sign wrong, and 5 of 14 elements' signs were wrong too. For equal times the compounds' differed by 57%, with no sign wrong. With the phonons' own scattering they differed by 39%, with no sign wrong, in the 14 that gave a value. Most of the measurements are of films or were read off figures, and three doubtful ones were left out. Other studies of three of our worst misses, which we looked for only afterwards, differ from those used by up to tenfold and lie nearer to ours, so these figures may overstate our errors up to twofold.", "series": ["Crystals in P6_3/mmc with 2+6 Be and 4 X in the primitive cell: Hall coefficients"], "doubts": ["Some of these results are doubtful; see the notes after them."], "with_the_phonons'_scattering": "Its phonons weren't calculated, so its stability is unchecked too.", "Hall_coefficient_at_295_K_for_assumed_scattering_1e-10_m3_C": {"r²SCAN": {"equal_mean_free_paths": {"field along a": 0.894, "field along c": 5.02, "mean": 2.27}, "equal_relaxation_times": {"field along a": -4.07, "field along c": 2.42, "mean": -1.9}}, "PBEsol": {"equal_mean_free_paths": {"field along a": 0.577, "field along c": 3.9, "mean": 1.69}, "equal_relaxation_times": {"field along a": -3.46, "field along c": 1.01, "mean": -1.97}}, "LAK": {"equal_mean_free_paths": {"field along a": 1.35, "field along c": 3.76, "mean": 2.15}, "equal_relaxation_times": {"field along a": -4.87, "field along c": 2.41, "mean": -2.45}}, "HSE06": {"equal_mean_free_paths": {"field along a": 1.6, "field along c": 3.38, "mean": 2.2}, "equal_relaxation_times": {"field along a": -4.85, "field along c": 2.22, "mean": -2.49}}, "r²SCAN with spin–orbit coupling": {"equal_mean_free_paths": {"field along a": 0.87, "field along c": 5.01, "mean": 2.25}, "equal_relaxation_times": {"field along a": -3.07, "field along c": 2.42, "mean": -1.24}}}, "its_mean_for_equal_paths": {"sign": "All 5 methods with a value have it positive, though they share that assumption.", "range_across_methods_1e-10_m3_C": 0.58, "as_percent_of_their_mean_size": 27.0, "equal_times_give_the_opposite_sign_in": ["r²SCAN", "PBEsol", "LAK", "HSE06", "r²SCAN with spin–orbit coupling"]}, "by_band_in_r²SCAN_for_equal_paths": {"about": "The bands near the Fermi level, upwards in energy, but for those with next to no part. Two that a screw axis sticks together on a face of the zone count as one.", "bands": [{"percent_of_the_conductivity": 60.9, "part_of_the_mean_Hall_coefficient_1e-10_m3_C": 4.03}, {"percent_of_the_conductivity": 39.1, "part_of_the_mean_Hall_coefficient_1e-10_m3_C": -1.76}]}, "magnetoresistance": {"about": "The rise of the resistivity in a field, in % and to no finer than 0.001, for equal paths. It depends only on the field times the path. A mean is over fields and currents along x, y and z. These values have no lab check.", "transverse_mean": {"r²SCAN": {"100 T nm": 2.9, "1000 T nm": 65.0}, "PBEsol": {"100 T nm": 2.7, "1000 T nm": 61.0}, "LAK": {"100 T nm": 3.1, "1000 T nm": 72.0}, "HSE06": {"100 T nm": 3.3, "1000 T nm": 75.0}, "r²SCAN with spin–orbit coupling": {"100 T nm": 2.5, "1000 T nm": 63.0}}, "longitudinal_mean": {"r²SCAN": {"100 T nm": 1.2, "1000 T nm": 21.0}, "PBEsol": {"100 T nm": 1.1, "1000 T nm": 19.0}, "LAK": {"100 T nm": 1.5, "1000 T nm": 23.0}, "HSE06": {"100 T nm": 1.7, "1000 T nm": 23.0}, "r²SCAN with spin–orbit coupling": {"100 T nm": 1.0, "1000 T nm": 19.0}}, "in_r²SCAN_at_100_T_nm": {"field along x": {"current along x": 1.5, "current along y": 2.9, "current along z": 2.7}, "field along y": {"current along x": 2.9, "current along y": 1.5, "current along z": 2.7}, "field along z": {"current along x": 3.0, "current along y": 3.0, "current along z": 0.73}}}, "Fermi_surface": {"r²SCAN": {"rho_lambda_1e-16_ohm_m2": {"along a": 18.4, "along c": 11.4, "mean": 15.3}, "mean_speed_1e5_m_s": 4.55, "ballistic_conductance_1e15_S_m2": {"(0001)": 0.589, "(10-10)": 0.433, "(11-20)": 0.441, "(10-11)": 0.471}}, "PBEsol": {"rho_lambda_1e-16_ohm_m2": {"along a": 17.9, "along c": 11.0, "mean": 14.8}, "mean_speed_1e5_m_s": 4.43, "ballistic_conductance_1e15_S_m2": {"(0001)": 0.609, "(10-10)": 0.448, "(11-20)": 0.454, "(10-11)": 0.485}}, "LAK": {"rho_lambda_1e-16_ohm_m2": {"along a": 19.3, "along c": 12.0, "mean": 16.0}, "mean_speed_1e5_m_s": 4.45, "ballistic_conductance_1e15_S_m2": {"(0001)": 0.557, "(10-10)": 0.408, "(11-20)": 0.42, "(10-11)": 0.451}}, "HSE06": {"rho_lambda_1e-16_ohm_m2": {"along a": 19.5, "along c": 12.3, "mean": 16.3}, "mean_speed_1e5_m_s": 4.9, "ballistic_conductance_1e15_S_m2": {"(0001)": 0.539, "(10-10)": 0.403, "(11-20)": 0.415, "(10-11)": 0.443}}, "r²SCAN with spin–orbit coupling": {"rho_lambda_1e-16_ohm_m2": {"along a": 19.2, "along c": 11.8, "mean": 15.9}, "mean_speed_1e5_m_s": 4.4, "ballistic_conductance_1e15_S_m2": {"(0001)": 0.57, "(10-10)": 0.415, "(11-20)": 0.424, "(10-11)": 0.453}}}, "at_0_K": {"Hall_coefficient_1e-10_m3_C": {"r²SCAN": {"equal_mean_free_paths": {"field along a": 1.38, "field along c": 8.06, "mean": 3.61}, "equal_relaxation_times": {"field along a": -4.3, "field along c": 4.38, "mean": -1.41}}}, "largest_change_of_a_component_with_finer_meshes_and_sheets_in_r²SCAN": {"equal_mean_free_paths": {"1e-10_m3_C": 0.012, "percent_of_the_largest_component": 0.1}, "equal_relaxation_times": {"1e-10_m3_C": 0.005, "percent_of_the_largest_component": 0.1}}}, "copper_calculated_likewise": {"Hall_coefficient_at_295_K_1e-10_m3_C": {"with_the_phonons'_scattering": {"r²SCAN": -0.399, "PBEsol": -0.389, "RPBE": -0.477}, "equal_mean_free_paths": {"r²SCAN": -0.357, "PBEsol": -0.358, "LAK": -0.35, "HSE06": -0.375}, "equal_relaxation_times": {"r²SCAN": -0.452, "PBEsol": -0.453, "LAK": -0.444, "HSE06": -0.472}}, "transverse_magnetoresistance_at_100_T_nm_percent": {"r²SCAN": 0.027, "PBEsol": 0.027, "LAK": 0.027, "HSE06": 0.028}}, "structure_in_r²SCAN": {"conventional_cell": {"lengths_A": [4.438, 4.438, 7.2901], "angles_deg": [90.0, 90.0, 120.0]}, "primitive_vectors_A": [[4.438, 0.0, 0.0], [-2.219, 3.8434, 0.0], [0.0, 0.0, 7.2901]], "fractional_sites": [["Mo", 0.3333, 0.6667, 0.0625], ["Mo", 0.6667, 0.3333, 0.5625], ["Mo", 0.6667, 0.3333, 0.9375], ["Mo", 0.3333, 0.6667, 0.4375], ["Be", 0.0, 0.0, 0.0], ["Be", 0.0, 0.0, 0.5], ["Be", 0.8302, 0.6605, 0.25], ["Be", 0.3395, 0.1698, 0.25], ["Be", 0.8302, 0.1698, 0.25], ["Be", 0.1698, 0.3395, 0.75], ["Be", 0.6605, 0.8302, 0.75], ["Be", 0.1698, 0.8302, 0.75]]}, "notes_on_the_results": {"doubts": ["The mean Hall coefficient's sign depends on the scattering: r²SCAN's for equal paths is the opposite of that for equal times, and so may be wrong."]}, "run_times": ["r²SCAN relaxation of the crystal, with a search for lower electronic states, in our DFT code (12 atoms): 49 s on 32 vCPUs (AMD EPYC).", "r²SCAN Fermi sheets at 295 K, with their orbits in a magnetic field, in our DFT code, in which at least one calculation stopped for want of memory: 37 s on 16 vCPUs (Intel Xeon).", "r²SCAN Fermi sheets at 295 K, with their orbits in a magnetic field, in our DFT code (12 atoms): 38 s on 16 vCPUs (AMD EPYC).", "r²SCAN Fermi sheets at 0 K, with their orbits in a magnetic field, in our DFT code, 2 runs (12 atoms): 50 to 87 s each on 16 vCPUs (Intel Xeon).", "PBEsol Fermi sheets at 295 K, with their orbits in a magnetic field, in our DFT code, in which at least one calculation stopped for want of memory: 53 s on 16 vCPUs (Intel Xeon).", "PBEsol Fermi sheets at 295 K, with their orbits in a magnetic field, in our DFT code (12 atoms): 52 s on 16 vCPUs (Intel Xeon).", "LAK Fermi sheets at 295 K, with their orbits in a magnetic field, in our DFT code, in which at least one calculation stopped for want of memory: 33 s on 16 vCPUs (Intel Xeon).", "LAK Fermi sheets at 295 K, with their orbits in a magnetic field, in our DFT code (12 atoms): 49 s on 16 vCPUs (Intel Xeon).", "HSE06 Fermi sheets at 295 K, with their orbits in a magnetic field, in our DFT code, in which at least one calculation stopped for want of memory: 41 s on 16 vCPUs (AMD EPYC).", "HSE06 Fermi sheets at 295 K, with their orbits in a magnetic field, in our DFT code (12 atoms): 97 s on 16 vCPUs (Intel Xeon).", "r²SCAN with spin–orbit coupling Fermi sheets at 295 K, with their orbits in a magnetic field, in our DFT code, in which at least one calculation stopped for want of memory: 139 s on 16 vCPUs (AMD EPYC).", "r²SCAN with spin–orbit coupling Fermi sheets at 295 K, with their orbits in a magnetic field, in our DFT code (12 atoms): 91 s on 16 vCPUs (Intel Xeon).", "r²SCAN Fermi sheets at 295 K, for the sum over their triangles, in our DFT code (12 atoms): 298 s on 16 vCPUs (AMD EPYC).", "PBEsol Fermi sheets at 295 K, for the sum over their triangles, in our DFT code (12 atoms): 141 s on 16 vCPUs (Intel Xeon).", "LAK Fermi sheets at 295 K, for the sum over their triangles, in our DFT code (12 atoms): 157 s on 16 vCPUs (AMD EPYC).", "HSE06 Fermi sheets at 295 K, for the sum over their triangles, in our DFT code (12 atoms): 581 s on 16 vCPUs (Intel Xeon).", "r²SCAN with spin–orbit coupling Fermi sheets at 295 K, for the sum over their triangles, in our DFT code (12 atoms): 409 s on 16 vCPUs (AMD EPYC)."]}